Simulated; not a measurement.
{"formula": "Ta2PdSe6", "space_group": "C2/m", "property": "one free layer's structure and bands, and the energy to peel it off the crystal", "method": {"name": "r²SCAN+rVV10", "program": "dft", "known_error": "In our tests its exfoliation energies lay within the wide scatter of measurements for three crystals and 35% under the one measurement for a fourth, and of gapless layers only graphene has been compared, whose work function it put 0.3 eV too low."}, "notes": ["The layer's values leave out spin–orbit coupling.", "The shortest contact between the crystal's layers is Se–Se.", "The layer was relaxed with about 14 Å of vacuum between its images, keeping its symmetry, and wasn't tested for distortions or unstable vibrations. Its cell is converged to about 0.3% by its stress, with any steps made between relaxations in fixed cells.", "The space group and the ground state are the bulk crystal's, as are the sizes of the errors in the later notes, though their warnings about the method hold for the layer too."], "caution": "Some of these results are doubtful; see the notes after them.", "values": {"exfoliation_energy_meV_per_Å2": 22.0, "exfoliation_energy_meV_per_atom": 79, "layer_band_gap_eV": 0.0, "layer_states_at_fermi_level_per_eV_per_atom": 0.13, "layer_band_overlap_eV": 0.33, "layer_work_function_eV": 5.23, "layer_magnetic_order": "none", "layer_thickness_between_outermost_nuclei_Å": 3.87, "layer_strain_when_freed_percent": {"least": -0.4, "greatest": 0.0}, "layer_spacing_in_the_crystal_Å": 6.21, "shortest_contact_between_layers_Å": 3.55}, "structure": {"free_layer": {"layer_group_in_its_standard_setting": "c2/m11", "cell": {"a": 3.385, "b": 9.655, "gamma": 100.09}, "columns": ["element", "x", "y", "height_Å"], "atoms": [["Pd", 0.0, 0.0, 0.0], ["Ta", 0.3509, 0.7018, -0.457], ["Ta", 0.6491, 0.2982, 0.457], ["Se", 0.9204, 0.8408, -1.935], ["Se", 0.757, 0.514, -1.367], ["Se", 0.1072, 0.2144, -1.366], ["Se", 0.8928, 0.7856, 1.366], ["Se", 0.243, 0.486, 1.367], ["Se", 0.0796, 0.1592, 1.935]], "relaxed_in": "r²SCAN+rVV10"}, "bulk_crystal": {"cell": {"a": 12.609, "b": 3.386, "c": 10.505, "beta": 116.43}, "sites": [["Pd", "2a", 0, 0, 0], ["Ta", "4i", 0.3194, 0, 0.7091], ["Se", "4i", 0.0083, 0, 0.2387], ["Se", "4i", 0.217, 0, 0.1264], ["Se", "4i", 0.3401, 0, 0.4602]], "relaxed_in": "r²SCAN+rVV10", "starting_structure": "a calculated one from the Materials Project"}}, "ground_state": {"method": "r²SCAN+rVV10", "program": "dft", "energy_above_hull_meV_per_atom": 0, "magnetic_order": "none"}, "notes_on_the_results": {"notes": ["The layer's bands overlap only slightly, and the method makes gaps too narrow, so the real layer may have one."]}, "run_times": {"this_property": ["r²SCAN+rVV10 single point, 14 runs (9 atoms): from 12 s (96 k-points, cell with vacuum) to 60 s (96 k-points, spin-polarised, cell with vacuum) on 16 vCPUs (AMD EPYC), summing to 9.6 min.", "r²SCAN+rVV10 relaxation in a fixed cell, 4 runs (9 atoms, 96 k-points, cell with vacuum): from 63 s (3 steps) to 82 s (4 steps) on 16 vCPUs (AMD EPYC), summing to 5.0 min.", "r²SCAN+rVV10 single point with band energies, 2 runs (9 atoms, 96 k-points, cell with vacuum): 26 s (bands at 25 k-points) and 39 s (bands at 114 k-points) on 16 vCPUs (AMD EPYC).", "Together these used 4.2 vCPU-hours."]}}